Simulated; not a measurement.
{"material": "amorphous GeO₂", "defect": "interstitial H", "method": "These results are calculated by density functional theory, in the hybrid HSE06 unless a key names another functional. The film is modelled by 6 periodic cells, with no surface, which were chosen from 11 for a low energy and a wide gap. First the learned potential PET-MAD-S 1.6 quenched them from the melt at about 60 K/ps, with springs to keep hot anions from pairing. r²SCAN then aged each by keeping whichever of over 100 local disturbances lowered it, and r²SCAN+rVV10 relaxed it to zero stress. Plain r²SCAN then relaxed its atoms once more. Each site is a random hollow of a cell. The film only relaxes about the defect, and isn't melted or annealed with it, so an impurity that was there during growth may be bonded otherwise. The search can move the defect by a bond or more, and to another place at each charge. Our plane-wave PAW DFT code relaxed each charge at fixed volume and spin, first in r²SCAN (500 eV) from distorted starts and from the neighbouring charges' structures, and then in HSE06 (450 eV) from the best of those, at the k-point (¼, ¼, ¼), with Γ too for the band edges. Spin–orbit coupling and zero-point motion are left out. Charged cells have Kumagai and Oba's correction, and vertical levels that of Gake et al., both in our own code, with the film's dielectric constants from perturbation theory in r²SCAN, at Γ in one to three of its cells.", "known_error": "In our tests, mostly on vacancies, H and main-group guests in oxides and nitrides, a site's thermodynamic level in HSE06 moved by 0.05 eV in VASP at the same structures (root mean square), by 0.2 in a cell four times as large, and by 0.2 with 60% more starts, which moved a mean of six sites by 0.1. Most hardly moved, and a few by 1 eV or more. Those starts moved HSE06's vertical levels by 0.4 eV, and formation energies in both HSE06 and r²SCAN by 0.2, apart from two sites in Si₃N₄. Where we compared them, HSE06's gaps of such cells lay from about 1.5 eV under measured ones (SiO₂ and AlN) to about 1 over (Nb₂O₅), so whether a level near an edge is in a real film's gap isn't settled.", "check_against_measurements": "In HSE06, eleven vertical levels in amorphous oxides were 0.9 eV from measured absorption, photoemission and detrapping energies (root mean square), which misses our bar of 0.6, though an absorption also has the attraction that these leave out. The error in a change was 1.2 eV, against 2.1 for predicting none. HSE06's thermodynamic levels in two silicate glasses failed against redox potentials in melts: under 80% of pairs were in order, and changes were worse than predicting none. A melt compensates each charge and these cells don't, and the errors follow the defect's charge, by about 1 eV for each unit.", "warnings": [], "definitions": "A level is the Fermi level at which two relaxed charges are equal in energy, whatever barrier lies between them. A vertical level keeps the atoms of its first charge, and has no attraction between electron and hole. Each method's edges are its own highest filled and lowest empty levels of the same cell with nothing added. They can be tail states, and they and the film's own traps can lie on the miscoordinated atoms that a fast quench leaves. U is the level at which a charge gains an electron less that at which it loses one. It is given only at sites where every carrier is on or beside the defect, so its mean needn't be the difference of the mean levels. A carrier counts as spread if under about half of it lies in a sphere of 15 atoms' volume. So small a cell can't hold a shallow, hydrogen-like state. A state with no unpaired electron is spin-restricted. Each method has its own state of each charge, which is the lowest that it found, except that one with a spread carrier has to be 0.7 eV lower to count, and one with a carrier trapped elsewhere 0.5 eV. Charges that weren't tried can be lower, as the film itself can trap further carriers. A bond is any contact within 0.45 Å of the covalent radii's sum that no third atom bridges at over 80°. Formation energies have the Fermi level at the method's own valence edge, and exchange atoms with H₂ molecules. They leave out what the glass itself gained, where undoing the defect shows a gain.", "charges_tried": ["+1", "0", "−1"], "sites": 6, "levels": [{"charges": "+1/0", "above_valence_edge_in_hse06_ev": {"mean": 4.28, "standard_deviation": 0.07, "sites": 6}, "below_conduction_edge_in_hse06_ev": {"mean": 0.95, "standard_deviation": 0.17, "sites": 6}, "above_valence_edge_by_site_in_hse06_ev": [4.15, 4.29, 4.28, 4.35, 4.28, 4.31], "above_valence_edge_where_all_carriers_are_on_or_beside_the_defect_in_hse06_ev": {"mean": 4.31, "standard_deviation": 0.03, "sites": 4}, "above_valence_edge_in_r2scan_ev": {"mean": 3.31, "standard_deviation": 0.02, "sites": 6}, "notes_on_hse06": ["At 4 of the 6 sites the spin changes on the atoms beside the H, and hardly on the H itself.", "At 2 of the 6 sites a carrier lies mainly on the film's atoms beyond the defect's first neighbours at charge 0, in a trap that the film has anyway or that the defect made."]}, {"charges": "0/−1", "above_valence_edge_in_hse06_ev": {"mean": 3.94, "standard_deviation": 0.2, "sites": 6}, "below_conduction_edge_in_hse06_ev": {"mean": 1.28, "standard_deviation": 0.21, "sites": 6}, "above_valence_edge_by_site_in_hse06_ev": [4.13, 3.68, 3.73, 4.0, 4.17, 3.94], "above_valence_edge_where_all_carriers_are_on_or_beside_the_defect_in_hse06_ev": {"mean": 3.84, "standard_deviation": 0.16, "sites": 4}, "above_valence_edge_in_r2scan_ev": {"mean": 3.0, "standard_deviation": 0.19, "sites": 6}, "notes_on_hse06": ["At 4 of the 6 sites the spin changes on the atoms beside the H, and hardly on the H itself.", "At 1 of the 6 sites a carrier lies mainly on the film's atoms beyond the defect's first neighbours at charge 0, in a trap that the film has anyway or that the defect made.", "At 1 of the 6 sites a carrier lies mainly on the film's atoms beyond the defect's first neighbours at charge 0 and −1, in a trap that the film has anyway or that the defect made."]}, {"charges": "+1/−1", "above_valence_edge_in_hse06_ev": {"mean": 4.11, "standard_deviation": 0.1, "sites": 6}, "below_conduction_edge_in_hse06_ev": {"mean": 1.11, "standard_deviation": 0.15, "sites": 6}, "above_valence_edge_by_site_in_hse06_ev": [4.14, 3.99, 4.0, 4.17, 4.23, 4.13], "above_valence_edge_where_all_carriers_are_on_or_beside_the_defect_in_hse06_ev": {"mean": 4.09, "standard_deviation": 0.09, "sites": 5}, "above_valence_edge_in_r2scan_ev": {"mean": 3.16, "standard_deviation": 0.1, "sites": 6}, "notes_on_hse06": ["At 1 of the 6 sites a carrier lies mainly on the film's atoms beyond the defect's first neighbours at charge −1, in a trap that the film has anyway or that the defect made."]}], "vertical_levels": [{"from_charge": "0", "to_charge": "+1", "above_valence_edge_in_hse06_ev": {"mean": 1.58, "standard_deviation": 0.15, "sites": 4}, "below_conduction_edge_in_hse06_ev": {"mean": 3.6, "standard_deviation": 0.11, "sites": 4}, "above_valence_edge_by_site_in_hse06_ev": [null, 1.72, 1.45, 1.47, null, 1.71], "notes_on_hse06": ["At 2 of the 6 sites there is no value, as a carrier lay away from the defect, the orbital nearest the gap wasn't the defect's, the changed state wasn't found on it, or a calculation failed. The mean leaves such sites out."]}, {"from_charge": "0", "to_charge": "−1", "above_valence_edge_in_hse06_ev": {"mean": 5.49, "standard_deviation": 0.15, "sites": 4}, "below_conduction_edge_in_hse06_ev": {"mean": -0.3, "standard_deviation": 0.1, "sites": 4}, "above_valence_edge_by_site_in_hse06_ev": [null, 5.68, 5.31, 5.45, null, 5.51], "notes_on_hse06": ["At 2 of the 6 sites there is no value, as a carrier lay away from the defect, the orbital nearest the gap wasn't the defect's, the changed state wasn't found on it, or a calculation failed. The mean leaves such sites out.", "At 4 of the 6 sites it lies within the conduction band."]}, {"from_charge": "−1", "to_charge": "0", "above_valence_edge_in_hse06_ev": {"mean": 2.2, "standard_deviation": 0.35, "sites": 5}, "below_conduction_edge_in_hse06_ev": {"mean": 3.04, "standard_deviation": 0.34, "sites": 5}, "above_valence_edge_by_site_in_hse06_ev": [2.56, 1.78, 2.13, 1.97, null, 2.54], "notes_on_hse06": ["At 1 of the 6 sites there is no value, as a carrier lay away from the defect, the orbital nearest the gap wasn't the defect's, the changed state wasn't found on it, or a calculation failed. The mean leaves such sites out."]}], "u_by_charge_in_hse06_ev": {"0": {"mean": -0.47, "standard_deviation": 0.13, "sites": 4}}, "states_in_hse06": [{"charge": "+1", "sites_by_where_its_carriers_lie": {"on or beside the defect": 6}, "sites_where_it_is_the_lowest_of_the_charges_tried_somewhere_in_the_gap": 6, "sites_by_unpaired_electrons": {"0": 6}, "bonds_of_the_added_H": {"O": {"mean_number": 1.0, "mean_length_angstrom": 0.98}}, "formation_energy_in_hse06_ev": {"mean": -3.6, "standard_deviation": 0.41, "sites": 6}, "formation_energy_in_r2scan_ev": {"mean": -2.67, "standard_deviation": 0.4, "sites": 6}}, {"charge": "0", "sites_by_where_its_carriers_lie": {"on or beside the defect": 4, "some trapped elsewhere in the film": 2}, "sites_where_it_is_the_lowest_of_the_charges_tried_somewhere_in_the_gap": 0, "sites_by_unpaired_electrons": {"1": 6}, "sites_by_element_with_most_spin": {"Ge": 6}, "the_guests_spin_and_bonds_are_of": "the 4 of these sites with no carrier elsewhere", "spin_on_the_added_H_where_the_state_has_unpaired_electrons": {"mean": 0.01, "standard_deviation": 0.01, "sites": 4}, "bonds_of_the_added_H": {"O": {"mean_number": 1.0, "mean_length_angstrom": 0.97}}, "formation_energy_in_hse06_ev": {"mean": 0.68, "standard_deviation": 0.38, "sites": 6}, "formation_energy_in_r2scan_ev": {"mean": 0.64, "standard_deviation": 0.4, "sites": 6}}, {"charge": "−1", "sites_by_where_its_carriers_lie": {"on or beside the defect": 5, "some trapped elsewhere in the film": 1}, "sites_where_it_is_the_lowest_of_the_charges_tried_somewhere_in_the_gap": 6, "sites_by_unpaired_electrons": {"0": 6}, "the_guests_spin_and_bonds_are_of": "the 5 of these sites with no carrier elsewhere", "bonds_of_the_added_H": {"O": {"mean_number": 1.0, "mean_length_angstrom": 0.97}}, "formation_energy_in_hse06_ev": {"mean": 4.62, "standard_deviation": 0.31, "sites": 6}, "formation_energy_in_r2scan_ev": {"mean": 3.65, "standard_deviation": 0.32, "sites": 6}}], "film": {"cells": 6, "atoms_in_a_cell": {"Ge": 36, "O": 72}, "atoms_of_all_its_cells_by_number_of_bonds_in_r2scan": {"Ge": {"4": 215, "5": 1}, "O": {"2": 431, "3": 1}}, "density_in_r2scan_rvv10_g_per_cm3": 3.62, "static_dielectric_constant_in_r2scan": 5.36, "electronic_dielectric_constant_in_r2scan": 2.6, "gap_in_hse06_ev": 5.22, "gap_in_r2scan_ev": 3.94, "cells_found_to_trap_one_hole_stably_with_nothing_added_in_hse06": "6 of 6", "level_of_that_hole_above_valence_edge_in_hse06_ev": {"mean": 0.5, "standard_deviation": 0.11, "sites": 6}, "cells_found_to_trap_one_electron_stably_with_nothing_added_in_hse06": "1 of 6"}, "run_times": ["a batch of r²SCAN relaxations in our DFT code, 137 runs (108 to 109 atoms): 17 to 2,110 s each on 16 vCPUs (AMD EPYC, Intel Xeon).", "a batch of r²SCAN single points in our DFT code, 6 runs (108 atoms): 11 to 20 s each on 16 vCPUs (AMD EPYC).", "a batch of HSE06 relaxations in our DFT code, 34 runs (2 to 109 atoms): 13 to 1,027 s each on 16 vCPUs (AMD EPYC).", "a batch of HSE06 single points in our DFT code, 11 runs (108 to 109 atoms): 38 to 602 s each on 16 vCPUs (AMD EPYC)."]}